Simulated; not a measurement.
{"formula": "LiNH2SO3", "space_group": "Pca2_1", "property": "Bader charges", "method": {"name": "r²SCAN, with Bader's analysis of the density", "program": "our DFT code", "known_error": "In our tests on over 100 crystals, our DFT code's and VASP's mean charges of an element differed by 0.01 e in the median, and by about 0.3 e at most, in perchlorates, where our DFT code's match a calculation with all the electrons."}, "notes": ["A Bader charge is not an oxidation state: in a salt it's usually smaller, and in an alloy it also counts how the atoms share the space.", "Our own script averages the atoms' charges, and gives any maximum of the density on a bond between two like atoms of a non-metal or metalloid to those atoms.", "The remaining notes are on the crystal's structure and ground state.", "The gap in r²SCAN is typically 20 to 30% too narrow, by our tests."], "structure": {"cell": {"a": 16.31, "b": 5.026, "c": 8.28}, "sites": [["Li", "4a", 0.0932, 0.0584, 0], ["Li", "4a", 0.1559, 0.5495, 0.2062], ["N", "4a", 0.087, 0.4756, 0.7105], ["N", "4a", 0.1663, 0.9859, 0.4907], ["H", "4a", 0.0305, 0.5165, 0.7575], ["H", "4a", 0.0944, 0.5701, 0.6026], ["H", "4a", 0.159, 0.0808, 0.5984], ["H", "4a", 0.2219, 0.0247, 0.4402], ["S", "4a", 0.0909, 0.051, 0.3674], ["S", "4a", 0.1597, 0.5591, 0.8366], ["O", "4a", 0.0191, 0.9409, 0.446], ["O", "4a", 0.0821, 0.3371, 0.3359], ["O", "4a", 0.1144, 0.9116, 0.2176], ["O", "4a", 0.1372, 0.4186, 0.9865], ["O", "4a", 0.1621, 0.8471, 0.8638], ["O", "4a", 0.2347, 0.4606, 0.7636]], "relaxed_in": "r²SCAN", "starting_structure": "a measured one from the Crystallography Open Database"}, "values": {"mean_charges_e": {"Li": 0.91, "N": -1.4, "H": 0.47, "S": 3.93, "O": -1.46}, "mean_basin_volumes_Å3": {"Li": 3.1, "N": 16.7, "H": 3.3, "S": 3.9, "O": 18.0}}, "ground_state": {"method": "r²SCAN", "program": "our DFT code", "energy_above_hull_meV_per_atom": 78, "magnetic_order": "none"}, "run_times": {"this_property": ["Our DFT code, r²SCAN single point with Bader charges (64 atoms, 64 k-points): 44 s on 16 vCPUs (AMD EPYC)."]}}